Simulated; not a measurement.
{"formula": "Zr4Ni3Rh", "space_group": "Pmm2", "property": "electric field gradients and quadrupole couplings", "method": {"name": "r²SCAN", "program": "our DFT code", "known_error": "In our tests on 74 crystals, 83 quadrupole couplings of various elements lay typically 10% from the measured ones, and within 25% four times in five, though small ones can be far off."}, "notes": ["The gradients are for atoms at rest. Vzz is the tensor's principal value of largest size. A coupling is the size of eQVzz/h, for the isotope's tabulated quadrupole moment Q (Stone, IAEA, INDC(NDS)-0833, 2021). A site's number counts its element's sites in the structure's order."], "caution": "Some of these results are doubtful; see the notes after them.", "structure": {"cell": {"a": 3.305, "b": 4.094, "c": 10.041}, "sites": [["Zr", "1a", 0, 0, 0], ["Zr", "1b", 0, 0.5, 0.285], ["Zr", "1c", 0.5, 0, 0.503], ["Zr", "1d", 0.5, 0.5, 0.7767], ["Ni", "1a", 0, 0, 0.7217], ["Ni", "1b", 0, 0.5, 0.5585], ["Ni", "1c", 0.5, 0, 0.2344], ["Rh", "1d", 0.5, 0.5, 0.0536]], "relaxed_in": "r²SCAN", "starting_structure": "a calculated one from the Alexandria database"}, "values": {"sites": {"Zr1": {"Vzz_1e21_V_per_m2": -1.0, "asymmetry": 0.41, "isotope": "91Zr", "quadrupole_coupling_size_MHz": 4.26, "highest_NQR_line_MHz": 1.24}, "Zr2": {"Vzz_1e21_V_per_m2": -2.54, "asymmetry": 0.17, "isotope": "91Zr", "quadrupole_coupling_size_MHz": 10.8, "highest_NQR_line_MHz": 3.23}, "Zr3": {"Vzz_1e21_V_per_m2": 2.2, "asymmetry": 0.76, "isotope": "91Zr", "quadrupole_coupling_size_MHz": 9.34, "highest_NQR_line_MHz": 2.57}, "Zr4": {"Vzz_1e21_V_per_m2": 2.65, "asymmetry": 0.82, "isotope": "91Zr", "quadrupole_coupling_size_MHz": 11.3, "highest_NQR_line_MHz": 3.07}, "Ni1": {"Vzz_1e21_V_per_m2": 4.61, "asymmetry": 0.48, "Vzz_axis": "along a", "isotope": "61Ni", "quadrupole_coupling_size_MHz": 18.0, "highest_NQR_line_MHz": 9.36}, "Ni2": {"Vzz_1e21_V_per_m2": 4.33, "asymmetry": 0.4, "Vzz_axis": "along a", "isotope": "61Ni", "quadrupole_coupling_size_MHz": 16.9, "highest_NQR_line_MHz": 8.7}, "Ni3": {"Vzz_1e21_V_per_m2": 3.64, "asymmetry": 0.68, "Vzz_axis": "along a", "isotope": "61Ni", "quadrupole_coupling_size_MHz": 14.3, "highest_NQR_line_MHz": 7.67}, "Rh": {"Vzz_1e21_V_per_m2": -8.64, "asymmetry": 0.97}}}, "ground_state": {"method": "r²SCAN", "program": "our DFT code", "energy_above_hull_meV_per_atom": 11, "magnetic_order": "none"}, "notes_on_the_results": {"notes": ["By Löwdin's projections, Ni1's d orbitals hold 8.81 electrons, and dxy + dx²−y² − (dxz + dyz)/2 − dz² is −0.03, with z along the axis of Vzz; Ni2's d orbitals hold 8.80 electrons, and dxy + dx²−y² − (dxz + dyz)/2 − dz² is −0.04, with z along the axis of Vzz; Ni3's d orbitals hold 8.81 electrons, and dxy + dx²−y² − (dxz + dyz)/2 − dz² is −0.04, with z along the axis of Vzz. These counts move charge from anions to cations, so they compare only between sites with like neighbours, and to about 0.03 electron. A positive imbalance makes Vzz more positive, but uneven p orbitals, which aren't counted, often outweigh it.", "The gradient at Ni1, Ni2 and Ni3 is less sure than the known error says. In our repeats of gradients over 0.3 × 10²¹ V/m² that passed our other checks, our DFT code's and VASP's sizes differed by over a quarter at 17 of 48 sites of Ni and 12 of 44 of Ir, against 4% of all others.", "At Zr1, Zr2, Zr3, Zr4 and Rh, a coarser mesh of k-points may change the gradient by up to a quarter, or by 0.04 × 10²¹ V/m² where it is small.", "Where the asymmetry is near 1, Vzz's sign and axis say little."]}, "run_times": {"this_property": ["Our DFT code, r²SCAN single point with electric field gradients, 2 runs (8 atoms): 32 s (1,430 k-points) and 61 s (2,856 k-points) on 16 vCPUs (AMD EPYC).", "Our DFT code, r²SCAN single point (8 atoms, 640 k-points): 72 s on 4 vCPUs (AMD EPYC).", "Together these used 30 vCPU-minutes."]}}